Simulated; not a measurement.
{"formula": "CaMgCd4", "space_group": "C2/m", "property": "electric field gradients and quadrupole couplings", "method": {"name": "r²SCAN", "program": "dft", "known_error": "In our tests on 74 crystals, 83 quadrupole couplings of various elements lay typically 10% from the measured ones, and within 25% four times in five, though small ones can be far off."}, "notes": ["The gradients are for atoms at rest. Vzz is the tensor's principal value of largest size. A coupling is the size of eQVzz/h, for the isotope's tabulated quadrupole moment Q (Stone, IAEA, INDC(NDS)-0833, 2021). A site's number counts its element's sites in the structure's order."], "caution": "Some of these results are doubtful; see the notes after them.", "values": {"sites": {"Ca": {"Vzz_1e21_V_per_m2": -0.78, "asymmetry": 0.03, "isotope": "43Ca", "quadrupole_coupling_size_MHz": 0.766, "highest_NQR_line_MHz": 0.164}, "Mg": {"Vzz_1e21_V_per_m2": -0.44, "asymmetry": 0.03, "Vzz_axis": "along c (towards a neighbouring Ca)", "isotope": "25Mg", "quadrupole_coupling_size_MHz": 2.11, "highest_NQR_line_MHz": 0.633}, "Cd1": {"Vzz_1e21_V_per_m2": 10.5, "asymmetry": 0.01}, "Cd2": {"Vzz_1e21_V_per_m2": 10.5, "asymmetry": 0.0}}}, "structure": {"cell": {"a": 8.472, "b": 4.889, "c": 6.876, "beta": 90.18}, "sites": [["Ca", "2a", 0, 0, 0], ["Mg", "2c", 0, 0, 0.5], ["Cd", "4i", 0.3331, 0, 0.7326], ["Cd", "4i", 0.3338, 0, 0.2674]], "relaxed_in": "r²SCAN", "starting_structure": "a calculated one from the Alexandria database"}, "ground_state": {"method": "r²SCAN", "program": "dft", "energy_above_hull_meV_per_atom": 23, "magnetic_order": "none"}, "notes_on_the_results": {"notes": ["At Ca, Cd1 and Cd2, a coarser mesh of k-points may change the gradient by up to a quarter, or by 0.04 × 10²¹ V/m² where it is small.", "The remaining notes are on the crystal's structure and ground state.", "The crystal's structure is within 0.1 Å of space group P6/mmm."]}, "run_times": {"this_property": ["r²SCAN single point with electric field gradients, 2 runs (6 atoms): 13 s (2,890 k-points) and 30 s (1,352 k-points) on 16 vCPUs."]}}